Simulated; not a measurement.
{"formula": "CaTiO3", "space_group": "Cmcm", "property": "shifts of the vibrations at Γ with pressure", "method": {"name": "harmonic modes at Γ, from force constants by perturbation theory in r²SCAN, in cells with 2% less and more volume, with the shape and atoms relaxed", "program": "The DFT code, with our own scripts for the modes and their slopes", "known_error": "In our tests on 14 insulators without moments, half of 62 measured slopes, all under 10 cm⁻¹ per GPa, were met within 0.4, and nine in ten within 1.1."}, "notes": ["A Grüneisen parameter is −d ln ν/d ln V, and a slope is that times the frequency over the bulk modulus, both at zero pressure and 0 K.", "A line whose frequency is imaginary or zero is given no shift.", "In our tests, two codes' Grüneisen parameters differed by up to 0.15 for lines above 170 cm⁻¹, and mostly by up to 0.4 for those from 90 to 150, and none under 90 was compared. For a line near 90 cm⁻¹ that pressure softens fast, they were −5.9 and −4.4.", "Polar modes are taken at their transverse frequencies.", "A negative frequency is an imaginary one.", "The remaining notes are on the crystal's structure and ground state.", "A real form can lie above another if it is made at high pressure or temperature. DFT can also misrank two forms, as r²SCAN puts rutile above anatase, and hcp Co above bcc.", "The gap in r²SCAN is typically 20 to 30% too narrow, by our tests."], "caution": "Some of these results are doubtful; see the notes after them.", "structure": {"cell": {"a": 7.599, "b": 7.675, "c": 7.668}, "sites": [["Ca", "4c", 0, 0.0097, 0.25], ["Ca", "4c", 0, 0.5148, 0.25], ["Ti", "8d", 0.25, 0.25, 0], ["O", "8e", 0.2052, 0, 0], ["O", "8f", 0, 0.2919, 0.0438], ["O", "8g", 0.2048, 0.745, 0.25]], "relaxed_in": "r²SCAN", "starting_structure": "a calculated one from the Materials Project"}, "values": {"highest_mode_slope_cm-1_per_GPa": null, "highest_mode_gruneisen_parameter": null, "least_gruneisen_parameter_of_modes_from_50_cm-1": null, "modes": [{"frequency_cm-1": -118, "symmetry": "B1g", "allowed_in": "Raman", "gruneisen_parameter": null, "slope_cm-1_per_GPa": null, "kinetic_energy_and_motion": "O 79%, Ca 21%"}, {"frequency_cm-1": -82, "symmetry": "B3u", "allowed_in": "infrared", "gruneisen_parameter": null, "slope_cm-1_per_GPa": null, "kinetic_energy_and_motion": "O 56%, Ti 35%; stretches Ti–O"}, {"frequency_cm-1": -52, "symmetry": "B2u", "allowed_in": "infrared", "gruneisen_parameter": null, "slope_cm-1_per_GPa": null, "kinetic_energy_and_motion": "O 46%, Ca 29%, Ti 25%; stretches Ti–O"}, {"frequency_cm-1": 59, "symmetry": "B1u", "allowed_in": "infrared", "gruneisen_parameter": null, "slope_cm-1_per_GPa": null, "kinetic_energy_and_motion": "O 60%, Ti 23%, Ca 16%; stretches Ti–O"}, {"frequency_cm-1": 91, "symmetry": "Au", "allowed_in": "neither Raman nor infrared", "gruneisen_parameter": null, "slope_cm-1_per_GPa": null, "kinetic_energy_and_motion": "Ti 94%; stretches Ti–O"}, {"frequency_cm-1": 106, "symmetry": "B1u", "allowed_in": "infrared", "gruneisen_parameter": null, "slope_cm-1_per_GPa": null, "kinetic_energy_and_motion": "Ti 86%; stretches Ti–O"}, {"frequency_cm-1": 125, "symmetry": "Au", "allowed_in": "neither Raman nor infrared", "gruneisen_parameter": null, "slope_cm-1_per_GPa": null, "kinetic_energy_and_motion": "Ti 99%"}, {"frequency_cm-1": 127, "symmetry": "Ag", "allowed_in": "Raman", "gruneisen_parameter": null, "slope_cm-1_per_GPa": null, "kinetic_energy_and_motion": "Ca 63%, O 37%"}, {"frequency_cm-1": 135, "symmetry": "B3u", "allowed_in": "infrared", "gruneisen_parameter": null, "slope_cm-1_per_GPa": null, "kinetic_energy_and_motion": "Ca 72%, O 15%"}, {"frequency_cm-1": 136, "symmetry": "Ag", "allowed_in": "Raman", "gruneisen_parameter": null, "slope_cm-1_per_GPa": null, "kinetic_energy_and_motion": "O 58%, Ca 42%"}, {"frequency_cm-1": 151, "symmetry": "B1u", "allowed_in": "infrared", "gruneisen_parameter": null, "slope_cm-1_per_GPa": null, "kinetic_energy_and_motion": "Ca 69%, O 16%, Ti 15%"}, {"frequency_cm-1": 160, "symmetry": "B2u", "allowed_in": "infrared", "gruneisen_parameter": null, "slope_cm-1_per_GPa": null, "kinetic_energy_and_motion": "Ca 55%, Ti 36%"}, {"frequency_cm-1": 162, "symmetry": "B1u", "allowed_in": "infrared", "gruneisen_parameter": null, "slope_cm-1_per_GPa": null, "kinetic_energy_and_motion": "O 56%, Ti 28%, Ca 16%"}, {"frequency_cm-1": 165, "symmetry": "B3g", "allowed_in": "Raman", "gruneisen_parameter": null, "slope_cm-1_per_GPa": null, "kinetic_energy_and_motion": "O 81%, Ca 19%"}, {"frequency_cm-1": 172, "symmetry": "Au", "allowed_in": "neither Raman nor infrared", "gruneisen_parameter": null, "slope_cm-1_per_GPa": null, "kinetic_energy_and_motion": "O 92%"}, {"frequency_cm-1": 181, "symmetry": "B3u", "allowed_in": "infrared", "gruneisen_parameter": null, "slope_cm-1_per_GPa": null, "kinetic_energy_and_motion": "Ca 59%, Ti 31%"}, {"frequency_cm-1": 186, "symmetry": "B1g", "allowed_in": "Raman", "gruneisen_parameter": null, "slope_cm-1_per_GPa": null, "kinetic_energy_and_motion": "Ca 83%, O 17%"}, {"frequency_cm-1": 191, "symmetry": "B1g", "allowed_in": "Raman", "gruneisen_parameter": null, "slope_cm-1_per_GPa": null, "kinetic_energy_and_motion": "Ca 93%"}, {"frequency_cm-1": 192, "symmetry": "B3g", "allowed_in": "Raman", "gruneisen_parameter": null, "slope_cm-1_per_GPa": null, "kinetic_energy_and_motion": "Ca 79%, O 21%"}, {"frequency_cm-1": 204, "symmetry": "B2u", "allowed_in": "infrared", "gruneisen_parameter": null, "slope_cm-1_per_GPa": null, "kinetic_energy_and_motion": "Ca 49%, O 29%, Ti 22%"}, {"frequency_cm-1": 231, "symmetry": "B1u", "allowed_in": "infrared", "gruneisen_parameter": null, "slope_cm-1_per_GPa": null, "kinetic_energy_and_motion": "Ca 47%, O 39%"}, {"frequency_cm-1": 231, "symmetry": "Ag", "allowed_in": "Raman", "gruneisen_parameter": null, "slope_cm-1_per_GPa": null, "kinetic_energy_and_motion": "Ca 78%, O 22%"}, {"frequency_cm-1": 237, "symmetry": "B2u", "allowed_in": "infrared", "gruneisen_parameter": null, "slope_cm-1_per_GPa": null, "kinetic_energy_and_motion": "O 87%"}, {"frequency_cm-1": 246, "symmetry": "B3g", "allowed_in": "Raman", "gruneisen_parameter": null, "slope_cm-1_per_GPa": null, "kinetic_energy_and_motion": "Ca 89%"}, {"frequency_cm-1": 280, "symmetry": "B3u", "allowed_in": "infrared", "gruneisen_parameter": null, "slope_cm-1_per_GPa": null, "kinetic_energy_and_motion": "O 86%"}, {"frequency_cm-1": 285, "symmetry": "B2u", "allowed_in": "infrared", "gruneisen_parameter": null, "slope_cm-1_per_GPa": null, "kinetic_energy_and_motion": "O 75%, Ti 21%"}, {"frequency_cm-1": 292, "symmetry": "Ag", "allowed_in": "Raman", "gruneisen_parameter": null, "slope_cm-1_per_GPa": null, "kinetic_energy_and_motion": "O 91%"}, {"frequency_cm-1": 296, "symmetry": "B3u", "allowed_in": "infrared", "gruneisen_parameter": null, "slope_cm-1_per_GPa": null, "kinetic_energy_and_motion": "O 76%"}, {"frequency_cm-1": 304, "symmetry": "B1u", "allowed_in": "infrared", "gruneisen_parameter": null, "slope_cm-1_per_GPa": null, "kinetic_energy_and_motion": "O 83%"}, {"frequency_cm-1": 333, "symmetry": "B2u", "allowed_in": "infrared", "gruneisen_parameter": null, "slope_cm-1_per_GPa": null, "kinetic_energy_and_motion": "O 58%, Ca 22%, Ti 20%"}, {"frequency_cm-1": 339, "symmetry": "B2g", "allowed_in": "Raman", "gruneisen_parameter": null, "slope_cm-1_per_GPa": null, "kinetic_energy_and_motion": "O 100%"}, {"frequency_cm-1": 342, "symmetry": "B1g", "allowed_in": "Raman", "gruneisen_parameter": null, "slope_cm-1_per_GPa": null, "kinetic_energy_and_motion": "O 97%"}, {"frequency_cm-1": 343, "symmetry": "Ag", "allowed_in": "Raman", "gruneisen_parameter": null, "slope_cm-1_per_GPa": null, "kinetic_energy_and_motion": "O 93%"}, {"frequency_cm-1": 359, "symmetry": "B3g", "allowed_in": "Raman", "gruneisen_parameter": null, "slope_cm-1_per_GPa": null, "kinetic_energy_and_motion": "O 89%"}, {"frequency_cm-1": 373, "symmetry": "B2u", "allowed_in": "infrared", "gruneisen_parameter": null, "slope_cm-1_per_GPa": null, "kinetic_energy_and_motion": "O 91%"}, {"frequency_cm-1": 432, "symmetry": "B1u", "allowed_in": "infrared", "gruneisen_parameter": null, "slope_cm-1_per_GPa": null, "kinetic_energy_and_motion": "Ti 93%; stretches Ti–O"}, {"frequency_cm-1": 436, "symmetry": "Au", "allowed_in": "neither Raman nor infrared", "gruneisen_parameter": null, "slope_cm-1_per_GPa": null, "kinetic_energy_and_motion": "Ti 97%; stretches Ti–O"}, {"frequency_cm-1": 439, "symmetry": "B3u", "allowed_in": "infrared", "gruneisen_parameter": null, "slope_cm-1_per_GPa": null, "kinetic_energy_and_motion": "Ti 98%; stretches Ti–O"}, {"frequency_cm-1": 459, "symmetry": "B1g", "allowed_in": "Raman", "gruneisen_parameter": null, "slope_cm-1_per_GPa": null, "kinetic_energy_and_motion": "O 99%"}, {"frequency_cm-1": 461, "symmetry": "Ag", "allowed_in": "Raman", "gruneisen_parameter": null, "slope_cm-1_per_GPa": null, "kinetic_energy_and_motion": "O 99%"}, {"frequency_cm-1": 465, "symmetry": "Au", "allowed_in": "neither Raman nor infrared", "gruneisen_parameter": null, "slope_cm-1_per_GPa": null, "kinetic_energy_and_motion": "O 99%; stretches Ti–O"}, {"frequency_cm-1": 465, "symmetry": "B3g", "allowed_in": "Raman", "gruneisen_parameter": null, "slope_cm-1_per_GPa": null, "kinetic_energy_and_motion": "O 100%"}, {"frequency_cm-1": 492, "symmetry": "B3u", "allowed_in": "infrared", "gruneisen_parameter": null, "slope_cm-1_per_GPa": null, "kinetic_energy_and_motion": "Ti 64%, O 27%"}, {"frequency_cm-1": 495, "symmetry": "Au", "allowed_in": "neither Raman nor infrared", "gruneisen_parameter": null, "slope_cm-1_per_GPa": null, "kinetic_energy_and_motion": "O 100%; stretches Ti–O"}, {"frequency_cm-1": 496, "symmetry": "Ag", "allowed_in": "Raman", "gruneisen_parameter": null, "slope_cm-1_per_GPa": null, "kinetic_energy_and_motion": "O 99%"}, {"frequency_cm-1": 498, "symmetry": "B2u", "allowed_in": "infrared", "gruneisen_parameter": null, "slope_cm-1_per_GPa": null, "kinetic_energy_and_motion": "Ti 63%, O 28%"}, {"frequency_cm-1": 506, "symmetry": "B2g", "allowed_in": "Raman", "gruneisen_parameter": null, "slope_cm-1_per_GPa": null, "kinetic_energy_and_motion": "O 100%; stretches Ti–O"}, {"frequency_cm-1": 510, "symmetry": "B1u", "allowed_in": "infrared", "gruneisen_parameter": null, "slope_cm-1_per_GPa": null, "kinetic_energy_and_motion": "O 99%; stretches Ti–O"}, {"frequency_cm-1": 511, "symmetry": "B2g", "allowed_in": "Raman", "gruneisen_parameter": null, "slope_cm-1_per_GPa": null, "kinetic_energy_and_motion": "O 100%; stretches Ti–O"}, {"frequency_cm-1": 527, "symmetry": "B1g", "allowed_in": "Raman", "gruneisen_parameter": null, "slope_cm-1_per_GPa": null, "kinetic_energy_and_motion": "O 100%; stretches Ti–O"}, {"frequency_cm-1": 529, "symmetry": "B3u", "allowed_in": "infrared", "gruneisen_parameter": null, "slope_cm-1_per_GPa": null, "kinetic_energy_and_motion": "O 92%; stretches Ti–O"}, {"frequency_cm-1": 543, "symmetry": "B2u", "allowed_in": "infrared", "gruneisen_parameter": null, "slope_cm-1_per_GPa": null, "kinetic_energy_and_motion": "O 87%; stretches Ti–O"}, {"frequency_cm-1": 547, "symmetry": "B1u", "allowed_in": "infrared", "gruneisen_parameter": null, "slope_cm-1_per_GPa": null, "kinetic_energy_and_motion": "O 100%; stretches Ti–O"}, {"frequency_cm-1": 567, "symmetry": "B2u", "allowed_in": "infrared", "gruneisen_parameter": null, "slope_cm-1_per_GPa": null, "kinetic_energy_and_motion": "O 56%, Ti 43%"}, {"frequency_cm-1": 768, "symmetry": "B3g", "allowed_in": "Raman", "gruneisen_parameter": null, "slope_cm-1_per_GPa": null, "kinetic_energy_and_motion": "O 98%; stretches Ti–O"}, {"frequency_cm-1": 794, "symmetry": "B1g", "allowed_in": "Raman", "gruneisen_parameter": null, "slope_cm-1_per_GPa": null, "kinetic_energy_and_motion": "O 100%; stretches Ti–O"}, {"frequency_cm-1": 831, "symmetry": "B2g", "allowed_in": "Raman", "gruneisen_parameter": null, "slope_cm-1_per_GPa": null, "kinetic_energy_and_motion": "O 100%; stretches Ti–O"}], "bulk_modulus_GPa": 191, "percent_change_of_axes_for_1_percent_of_volume": {"a": 0.37, "b": 0.31, "c": 0.32}}, "measured": ["Measured on CaTiO3 (perovskite, Pnma): bulk modulus 177 GPa (adiabatic).", "Measured on CaTiO3 (orthorhombic perovskite, Pnma): bulk modulus 170.9 GPa (single crystal, single-crystal XRD equation of state).", "Measured on CaTiO3 (Pnma): bulk modulus 175 GPa (ultrasonic interferometry)."], "ground_state": {"method": "r²SCAN", "program": "dft", "energy_above_hull_meV_per_atom": 12, "magnetic_order": "none"}, "notes_on_the_results": {"notes": ["The lines at 59 and 91 cm⁻¹ would turn imaginary within the range of volume, so their slopes hold only close to the relaxed crystal.", "An imaginary frequency means that in r²SCAN the crystal would distort along that vibration. Moving the atoms along the vibration at 118i cm⁻¹ would lower the space group to P2_1/m.", "No shift counts as a value, since the structure is unstable as calculated.", "Its harmonic spectrum, by frozen waves, has a mode of 118i cm⁻¹ at Γ, so the crystal may distort at 0 K, and all of this is for the undistorted structure.", "The remaining notes are on the crystal's structure and ground state.", "The crystal lies 12 meV per atom above another structure of this formula, a measured one (COD 1567488) in space group Pnma."]}, "run_times": {"this_property": ["r²SCAN relaxation in a fixed cell, 6 runs (20 atoms, 192 k-points): from 10 s (1 step) to 18 s (5 steps) on 16 vCPUs (AMD EPYC), summing to 86 s.", "r²SCAN DFPT Γ-point phonons with their ground state, 3 runs (20 atoms, 72 k-points): 35 to 43 s each on 16 vCPUs (AMD EPYC), summing to 1.9 min.", "Together these used 54 vCPU-minutes."]}}